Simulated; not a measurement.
{"formula": "C16H17NO2S", "space_group": "P2_1", "property": "band gap", "method": {"name": "HSE06, without phonons or spin–orbit coupling, but for the values that name the coupling", "program": "dft", "known_error": "In our tests on crystals of molecules or rare-gas atoms, HSE06's gap was 2 to 4.6 eV narrower than our G₀W₀'s and 3.8 narrower than one measured band gap, though 0.3 above one edge of absorption."}, "notes": ["Coordinates of k are in the reciprocal axes of the conventional cell."], "values": {"band_gap_eV": 4.81, "gap_type": "indirect", "valence_top_at": "Γ", "conduction_bottom_at": "zone-boundary point k = (0.5, 0, 0)", "least_direct_gap_eV": 4.86, "least_direct_gap_at": "Γ", "band_gap_with_spin_orbit_eV": 4.81}, "structure": {"cell": {"a": 7.115, "b": 12.45, "c": 7.988, "beta": 102.8}, "sites": [["C", "2a", 0.0004, 0, 0.363], ["C", "2a", 0.0204, 0.2083, 0.9916], ["C", "2a", 0.0356, 0.5552, 0.4957], ["C", "2a", 0.0519, 0.0204, 0.6677], ["C", "2a", 0.1012, 0.2259, 0.1755], ["C", "2a", 0.1204, 0.9105, 0.3839], ["C", "2a", 0.1779, 0.9329, 0.6927], ["C", "2a", 0.2076, 0.8774, 0.5487], ["C", "2a", 0.2829, 0.9026, 0.8702], ["C", "2a", 0.3071, 0.2593, 0.2436], ["C", "2a", 0.3379, 0.3033, 0.555], ["C", "2a", 0.3726, 0.2318, 0.4308], ["C", "2a", 0.3946, 0.2789, 0.7287], ["C", "2a", 0.4652, 0.1348, 0.4831], ["C", "2a", 0.4769, 0.6104, 0.3431], ["C", "2a", 0.4872, 0.1819, 0.78], ["H", "2a", -0.0006, 0.2513, 0.2508], ["H", "2a", 0.0227, 0.0612, 0.7788], ["H", "2a", 0.1121, 0.2179, 0.9009], ["H", "2a", 0.1324, 0.7228, 0.0567], ["H", "2a", 0.1328, 0.6232, 0.5142], ["H", "2a", 0.1459, 0.8678, 0.2728], ["H", "2a", 0.1961, 0.9202, 0.9636], ["H", "2a", 0.267, 0.3792, 0.5146], ["H", "2a", 0.3018, 0.808, 0.5655], ["H", "2a", 0.3156, 0.346, 0.2242], ["H", "2a", 0.3231, 0.8179, 0.8779], ["H", "2a", 0.3668, 0.3355, 0.8237], ["H", "2a", 0.3977, 0.2197, 0.1681], ["H", "2a", 0.4156, 0.9498, 0.9073], ["H", "2a", 0.4035, 0.5351, 0.3032], ["H", "2a", 0.4683, 0.6618, 0.085], ["H", "2a", 0.4933, 0.0791, 0.3869], ["O", "2a", 0.1446, 0.4574, 0.9628], ["O", "2a", 0.267, 0.6151, 0.8302], ["N", "2a", 0.0744, 0.1148, 0.1081], ["S", "2a", 0.1075, 0.5458, 0.8434]], "relaxed_in": "r²SCAN+rVV10", "starting_structure": "a measured one from the Crystallography Open Database"}, "ground_state": {"method": "r²SCAN+rVV10", "program": "dft", "energy_above_hull_meV_per_atom": 207, "band_gap_eV": 4.04, "magnetic_order": "none"}, "notes_on_the_results": {"notes": ["Spin–orbit coupling doesn't change the gap in r²SCAN on this structure, and so is taken not to change HSE06's."]}, "run_times": {"this_property": ["HSE06 single point with band energies (74 atoms, 8 k-points, bands at 5 k-points): 80 s on 32 vCPUs (Intel Xeon).", "r²SCAN single point, 2 runs (74 atoms): 13 s (20 k-points) and 82 s (60 k-points) on 16 vCPUs.", "r²SCAN single point with band energies, 3 runs (74 atoms, 20 k-points): from 19 s (bands at 10 k-points) to 2.3 min (bands at 69 k-points) on 16 vCPUs, summing to 3.0 min.", "r²SCAN+SOC single point with band energies (74 atoms, 20 k-points, with a search for the band edges over many further k-points): 3.1 min on 16 vCPUs (AMD EPYC).", "Together these used 2.8 vCPU-hours.", "Of these, the runs added for a study of the band edges with spin–orbit coupling (methods run: r²SCAN, r²SCAN+SOC) used 2.0 vCPU-hours.", "A calculation may also rest on runs that weren't added for it."]}}